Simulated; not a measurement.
{"formula": "Pd6AuAl", "space_group": "P4/mmm", "property": "relaxed structure and formation energy", "method": {"name": "r²SCAN", "program": "dft", "known_error": "On alloys and other crystals with few anions or none in our tests, it missed measured formation enthalpies by 0.05 eV per atom and volumes by 1.5% on average. Its competing phases and elements may have used any of our builds. Put on one zero, their energies agreed within 0.13 meV per atom in nine of ten, but about one magnetic run in fifty ended in another state."}, "notes": ["A learned potential took the relaxation's first steps, and DFT finished it. No distortion of lower symmetry was looked for, except any that an order of spins or orbitals brings, so the crystal may be unstable against one.", "The values with spin–orbit coupling rest on a further run, with no atom moved. All the others leave it out.", "The hull is built from a list of measured and predicted phases of these elements, in the same method. Most of those were relaxed by a learned potential and then loosely by DFT, which in a few left the potential's cell as it was.", "In our tests the cohesive energies of 22 transition metals missed by 0.4 eV per atom on average, and a compound carries its elements' errors in proportion.", "The states at the Fermi level are averaged over about 0.1 eV.", "A label such as Pd1 counts that element's sites, in the structure's order.", "The formation energy is relative to fcc Pd (ferromagnetic in r²SCAN, unlike the real metal; the moments lower that metal by about 10 meV per Pd atom), fcc Au and fcc Al.", "Our list of phases has no other structure of this formula, so none was compared."], "structure": {"cell": {"a": 3.96, "c": 7.659}, "sites": [["Pd", "1a", 0, 0, 0], ["Pd", "1b", 0, 0, 0.5], ["Pd", "4i", 0, 0.5, 0.2618], ["Au", "1c", 0.5, 0.5, 0], ["Al", "1d", 0.5, 0.5, 0.5]], "relaxed_in": "r²SCAN", "before_relaxation": {"source": "a calculated one from the Alexandria database", "space_group": "P4/mmm", "cell": {"a": 3.969, "c": 7.854}, "sites": [["Pd", "1a", 0, 0, 0], ["Pd", "1b", 0, 0, 0.5], ["Pd", "4i", 0, 0.5, 0.2618], ["Au", "1c", 0.5, 0.5, 0], ["Al", "1d", 0.5, 0.5, 0.5]]}}, "values": {"formation_energy_eV_per_atom": -0.347, "energy_above_hull_meV_per_atom": 28, "cohesive_energy_eV_per_atom": 4.3, "band_gap_eV": 0.0, "states_at_fermi_level_per_eV_per_atom": 0.88, "unenhanced_sommerfeld_coefficient_mJ_per_K2_per_mol_of_atoms": 2.08, "density_g_per_cm3": 11.92, "volume_Å3_per_atom": 15.01, "magnetic_order": "none", "formation_energy_with_spin_orbit_eV_per_atom": -0.349, "band_gap_with_spin_orbit_eV": 0.0, "states_at_fermi_level_with_spin_orbit_per_eV_per_atom": 0.86, "dimensions_of_bonding": 3, "is_polar": false, "nearest_neighbours_Å": {"Pd–Al": 2.69, "Pd–Pd": 2.69, "Pd–Au": 2.8}, "neighbours": {"Pd1": "4 Au at 2.80 Å and 8 Pd at 2.82 Å [cuboctahedron]", "Pd2": "8 Pd at 2.69 Å and 4 Al at 2.80 Å [cuboctahedron]", "Pd3": "8 Pd (2 at 2.69, 4 at 2.80 and 2 at 2.82 Å), 2 Al at 2.69 Å and 2 Au at 2.82 Å [cuboctahedron]", "Au": "12 Pd (4 at 2.80 and 8 at 2.82 Å) [cuboctahedron]", "Al": "12 Pd (8 at 2.69 and 4 at 2.80 Å) [cuboctahedron]"}, "shortest_distances_of_other_pairs_Å": {"Au–Al": 3.83, "Au–Au": 3.96, "Al–Al": 3.96}, "lowest_mixture_of_other_formulas": [{"formula": "Pd5Al", "space_group": "Pnma", "share_of_atoms": 0.75, "formation_energy_eV_per_atom": -0.463, "structure_is_from": "the Materials Project"}, {"formula": "PdAu", "space_group": "I4_1/amd", "share_of_atoms": 0.25, "formation_energy_eV_per_atom": -0.111, "structure_is_from": "our own calculations"}], "energy_above_that_mixture_meV_per_atom": 28}, "notes_on_the_results": {"notes": ["No lower state came from starting with parallel or opposed spins. The first, coarse run had moments, which died in the relaxation."]}, "run_times": {"relaxation_and_ground_state": ["The learned potential PET-MAD, first guess at the structure, which DFT may not use (8 atoms): 14 s on 4 vCPUs (AMD EPYC).", "r²SCAN single point, 11 runs (8 atoms): from 7 s (294 k-points, light settings) to 15 s (294 k-points, spin-polarised, light settings) on 4 vCPUs (AMD EPYC), summing to 2.2 min.", "r²SCAN relaxation, 3 runs (8 atoms): from 11 s to 12 s (both of those: 294 k-points, spin-polarised, 5 steps) on 16 vCPUs (AMD EPYC), summing to 34 s.", "r²SCAN single point with band energies (8 atoms, 384 k-points, bands at 186 k-points): 15 s on 4 vCPUs (AMD EPYC).", "r²SCAN single point with density of states (8 atoms, 144 k-points, 1,152-point k-mesh for the density of states): 14 s on 4 vCPUs (AMD EPYC).", "r²SCAN+SOC single point with density of states (8 atoms, 144 k-points, 1,152-point k-mesh for the density of states): 15 s on 16 vCPUs (AMD EPYC).", "Together these used 25 vCPU-minutes."]}}